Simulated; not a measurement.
{"formula": "LaRh2", "space_group": "Fd-3m", "property": "formation and cohesive energy", "units": {"formation energy": "eV per atom", "cohesive energy": "eV per atom"}, "notes": ["The measured volume is a single paper's, mostly at room temperature, and other papers' can differ from it by 1 or 2%.", "These energies are for 0 K, without zero-point motion, and without spin–orbit coupling unless their method names it.", "The starting structure is a measured one from the Crystallography Open Database, with 6 atoms in the primitive cell.", "Each ground state has the lowest of a few collinear magnetic orders, which needn't be the real crystal's.", "A method without structure_from relaxed the crystal itself. Its time sums all of its runs on this crystal, with any search of magnetic orders. A method with structure_from starts from that ground state, whose runs its time leaves out, and so does one with relaxed_again_from, which then relaxes the crystal by its own method. Runs on elements and free atoms, which many crystals share, are mostly left out too. Machines differ, so like runs' times can differ severalfold. K-points are counted before symmetry."], "calculated": {"learned potentials": [{"method": "MACE-MPA-0 (a learned potential that was trained on PBE), at its own relaxed structure and not DFT's", "program": "UPET 0.3.1; MACE 0.3.16; ASE 3.30", "values": {"formation energy": -0.704}, "vCPU_hours": 0.26, "longest_run": "The learned potentials MACE-MPA-0, PET-MAD, PET-OMat and PET-OMATPES, relaxation in each (4 atoms): 41 s on 4 vCPUs (AMD EPYC)", "time_is_shared_with": ["PET-MAD", "PET-OMATPES", "PET-OMat"]}, {"method": "PET-MAD (a learned potential that was trained on r²SCAN), at its own relaxed structure and not DFT's", "program": "UPET 0.3.1; MACE 0.3.16; ASE 3.30", "values": {"formation energy": -0.739}, "vCPU_hours": 0.26, "longest_run": "The learned potentials MACE-MPA-0, PET-MAD, PET-OMat and PET-OMATPES, relaxation in each (4 atoms): 41 s on 4 vCPUs (AMD EPYC)", "time_is_shared_with": ["PET-OMATPES", "PET-OMat", "MACE-MPA-0"]}, {"method": "PET-OMat (a learned potential that was trained on PBE), at its own relaxed structure and not DFT's", "program": "UPET 0.3.1; MACE 0.3.16; ASE 3.30", "values": {"formation energy": -0.677}, "vCPU_hours": 0.26, "longest_run": "The learned potentials MACE-MPA-0, PET-MAD, PET-OMat and PET-OMATPES, relaxation in each (4 atoms): 41 s on 4 vCPUs (AMD EPYC)", "time_is_shared_with": ["PET-MAD", "PET-OMATPES", "MACE-MPA-0"]}, {"method": "PET-OMATPES (a learned potential that was trained on r²SCAN), at its own relaxed structure and not DFT's", "program": "UPET 0.3.1; MACE 0.3.16; ASE 3.30", "values": {"formation energy": -0.734}, "vCPU_hours": 0.26, "longest_run": "The learned potentials MACE-MPA-0, PET-MAD, PET-OMat and PET-OMATPES, relaxation in each (4 atoms): 41 s on 4 vCPUs (AMD EPYC)", "time_is_shared_with": ["PET-MAD", "PET-OMat", "MACE-MPA-0"]}], "the local density approximation": [{"method": "LDA", "program": "our DFT code", "notes": ["Its PAW files were made for PBE, and in tests two programs' LDA formation energies typically differed by 0.01 eV per atom, and by 0.02 in oxides."], "values": {"formation energy": -0.68}, "volume_above_measured_percent": -4.3, "magnetic_order": "none", "vCPU_hours": 0.054, "longest_run": "Our DFT code, LDA single point (6 atoms, 5×5×5 k-mesh, spin-polarised): 7 s on 4 vCPUs (AMD EPYC)"}], "GGAs": [{"method": "AM05", "program": "VASP 6.6.1", "values": {"formation energy": -0.652}, "volume_above_measured_percent": -2.3, "magnetic_order": "none"}, {"method": "BLYP", "program": "our DFT code", "values": {"formation energy": -0.742}, "volume_above_measured_percent": 9.1, "magnetic_order": "none", "vCPU_hours": 0.057, "longest_run": "Our DFT code, BLYP single point (6 atoms, 5×5×5 k-mesh, spin-polarised): 7 s on 4 vCPUs (AMD EPYC)"}, {"method": "PBE", "program": "VASP 6.6.1", "values": {"formation energy": -0.677}, "volume_above_measured_percent": 2.8, "magnetic_order": "none"}, {"method": "PBE", "program": "our DFT code", "values": {"formation energy": -0.676}, "volume_above_measured_percent": 2.8, "magnetic_order": "none", "vCPU_hours": 0.063, "longest_run": "Our DFT code, PBE relaxation (6 atoms, 7×7×7 k-mesh, 5 steps): 9 s on 4 vCPUs (AMD EPYC)"}, {"method": "PBEsol", "program": "our DFT code", "values": {"formation energy": -0.667}, "volume_above_measured_percent": -1.9, "magnetic_order": "none", "vCPU_hours": 0.052, "longest_run": "Our DFT code, PBEsol single point with band energies (6 atoms, 432 k-points, bands at 72 k-points): 7 s on 4 vCPUs (AMD EPYC)"}, {"method": "PBEsol", "program": "VASP 6.6.1", "values": {"formation energy": -0.669}, "volume_above_measured_percent": -1.9, "magnetic_order": "none"}, {"method": "revPBE", "program": "our DFT code", "values": {"formation energy": -0.671}, "volume_above_measured_percent": 4.5, "magnetic_order": "none", "vCPU_hours": 0.056, "longest_run": "Our DFT code, revPBE single point (6 atoms, 9×9×9 k-mesh): 7 s on 4 vCPUs (AMD EPYC)"}, {"method": "RPBE", "program": "our DFT code", "values": {"formation energy": -0.67}, "volume_above_measured_percent": 5.3, "magnetic_order": "none", "vCPU_hours": 0.056, "longest_run": "Our DFT code, RPBE single point (6 atoms, 5×5×5 k-mesh, spin-polarised): 7 s on 4 vCPUs (AMD EPYC)"}], "GGAs with dispersion forces": [{"method": "BEEF-vdW", "program": "VASP 6.6.1", "values": {"formation energy": -0.716}, "volume_above_measured_percent": 4.7, "magnetic_order": "none"}, {"method": "optB86b-vdW", "program": "VASP 6.6.1", "values": {"formation energy": -0.704}, "volume_above_measured_percent": 0.2, "magnetic_order": "none"}, {"method": "optB88-vdW", "program": "VASP 6.6.1", "values": {"formation energy": -0.735}, "volume_above_measured_percent": 2.6, "magnetic_order": "none"}, {"method": "PBE+D3", "program": "our DFT code", "values": {"formation energy": -0.688}, "volume_above_measured_percent": -0.9, "magnetic_order": "none", "vCPU_hours": 0.059, "longest_run": "Our DFT code, PBE+D3 relaxation (6 atoms, 7×7×7 k-mesh, 5 steps): 9 s on 4 vCPUs (AMD EPYC)"}, {"method": "rev-vdW-DF2", "program": "VASP 6.6.1", "values": {"formation energy": -0.705}, "volume_above_measured_percent": 0.5, "magnetic_order": "none"}, {"method": "revPBE+D3", "program": "our DFT code", "values": {"formation energy": -0.671}, "volume_above_measured_percent": -2.3, "magnetic_order": "none", "vCPU_hours": 0.059, "longest_run": "Our DFT code, revPBE+D3 relaxation (6 atoms, 7×7×7 k-mesh, 5 steps): 10 s on 4 vCPUs (AMD EPYC)"}, {"method": "rVV10", "program": "VASP 6.6.1", "values": {"formation energy": -0.686}, "volume_above_measured_percent": 5.9, "magnetic_order": "none"}, {"method": "vdW-DF-cx", "program": "VASP 6.6.1", "values": {"formation energy": -0.693}, "volume_above_measured_percent": -1.5, "magnetic_order": "none"}, {"method": "vdW-DF2", "program": "VASP 6.6.1", "values": {"formation energy": -0.762}, "volume_above_measured_percent": 13.0, "magnetic_order": "none"}, {"method": "vdW-DF3-opt2", "program": "VASP 6.6.1", "values": {"formation energy": -0.706}, "volume_above_measured_percent": 0.2, "magnetic_order": "none"}, {"method": "BEEF-vdW, with its ensemble's spread", "program": "VASP 6.6.1", "relaxed_again_from": "r²SCAN", "uncertainty_of_the_calculation": {"formation energy": 0.1}, "values": {"formation energy": -0.716}}], "meta-GGAs": [{"method": "LAK", "program": "VASP 6.6.1", "values": {"formation energy": -0.685}, "volume_above_measured_percent": 7.3, "magnetic_order": "none", "notes_on_the_results": {"notes": ["Its formation energy is from double hcp La (space group P6_3/mmc, antiferromagnetic in LAK, unlike the real metal) and fcc Rh (space group Fm-3m)."]}}, {"method": "MS2", "program": "VASP 6.6.1", "values": {"formation energy": -0.657}, "volume_above_measured_percent": -1.3, "magnetic_order": "none"}, {"method": "revTPSS", "program": "VASP 6.6.1", "notes": ["In our tests this functional took one or more elements, which it isn't run on, to energies that seem too low by over 0.1 eV per atom. A compound could do the same."], "values": {"formation energy": -0.64}, "volume_above_measured_percent": -1.3, "magnetic_order": "none"}, {"method": "r²SCAN", "program": "our DFT code", "values": {"formation energy": -0.731, "cohesive energy": 5.67}, "volume_above_measured_percent": 0.9, "magnetic_order": "none", "vCPU_hours": 0.062, "longest_run": "Our DFT code, r²SCAN relaxation (6 atoms, 7×7×7 k-mesh, 5 steps): 10 s on 4 vCPUs (AMD EPYC)"}, {"method": "r²SCAN", "program": "VASP 6.6.1", "values": {"formation energy": -0.735, "cohesive energy": 5.66}, "volume_above_measured_percent": 0.9, "magnetic_order": "none"}, {"method": "r²SCAN", "program": "ABINIT 10.8.3", "values": {"formation energy": -0.725}, "volume_above_measured_percent": 1.3, "magnetic_order": "none"}, {"method": "r²SCAN+D3", "program": "our DFT code", "values": {"formation energy": -0.737}, "volume_above_measured_percent": -0.7, "magnetic_order": "none", "vCPU_hours": 0.066, "longest_run": "Our DFT code, r²SCAN+D3 single point (6 atoms, 5×5×5 k-mesh, spin-polarised): 9 s on 4 vCPUs (AMD EPYC)"}, {"method": "r²SCAN+D4", "program": "our DFT code", "values": {"formation energy": -0.718}, "volume_above_measured_percent": -0.2, "magnetic_order": "none", "vCPU_hours": 0.07, "longest_run": "Our DFT code, r²SCAN+D4 single point (6 atoms, 7×7×7 k-mesh, spin-polarised, light settings): 9 s on 4 vCPUs (AMD EPYC)"}, {"method": "r²SCAN+rVV10", "program": "our DFT code", "values": {"formation energy": -0.728, "cohesive energy": 6.02}, "volume_above_measured_percent": -0.4, "magnetic_order": "none", "vCPU_hours": 0.073, "longest_run": "Our DFT code, r²SCAN+rVV10 relaxation (6 atoms, 7×7×7 k-mesh, 5 steps): 12 s on 4 vCPUs (AMD EPYC)"}, {"method": "SCAN", "program": "VASP 6.6.1", "values": {"formation energy": -0.754}, "volume_above_measured_percent": -0.2, "magnetic_order": "none"}], "hybrid functionals": [{"method": "B3LYP", "program": "our DFT code", "values": {"formation energy": -0.894}, "volume_above_measured_percent": 5.3, "magnetic_order": "none", "vCPU_hours": 0.77, "longest_run": "Our DFT code, B3LYP relaxation (6 atoms, 5×5×5 k-mesh, 5 steps): 53 s on 16 vCPUs (AMD EPYC)"}, {"method": "HSE06", "program": "our DFT code", "values": {"formation energy": -0.823}, "volume_above_measured_percent": -0.4, "magnetic_order": "none", "vCPU_hours": 0.62, "longest_run": "Our DFT code, HSE06 single point (6 atoms, 5×5×5 k-mesh, spin-polarised): 43 s on 16 vCPUs (Intel Xeon)"}, {"method": "HSE06", "program": "VASP 6.6.1", "values": {"formation energy": -0.798}, "volume_above_measured_percent": -0.2, "magnetic_order": "ferromagnetic, too faint to trust", "notes_on_the_results": {"notes": ["Its formation energy is from double hcp La (space group P6_3/mmc) and fcc Rh (space group Fm-3m, ferromagnetic in the lowest state that our search found in HSE06, unlike the real metal)."]}}, {"method": "HSE06+D3", "program": "our DFT code", "values": {"formation energy": -0.891}, "volume_above_measured_percent": -5.3, "magnetic_order": "none", "vCPU_hours": 1.1, "longest_run": "Our DFT code, HSE06+D3 single point (6 atoms, 5×5×5 k-mesh): 75 s on 16 vCPUs (Intel Xeon)"}, {"method": "HSEsol", "program": "our DFT code", "values": {"formation energy": -0.824}, "volume_above_measured_percent": -3.2, "magnetic_order": "none", "vCPU_hours": 0.98, "longest_run": "Our DFT code, HSEsol single point (6 atoms, 5×5×5 k-mesh): 62 s on 16 vCPUs (Intel Xeon)"}, {"method": "PBE0", "program": "our DFT code", "values": {"formation energy": -0.861}, "volume_above_measured_percent": -0.3, "magnetic_order": "none", "vCPU_hours": 1.1, "longest_run": "Our DFT code, PBE0 relaxation (6 atoms, 5×5×5 k-mesh, 4 steps): 90 s on 16 vCPUs (AMD EPYC)"}, {"method": "r²SCAN0", "program": "our DFT code", "values": {"formation energy": -0.91}, "volume_above_measured_percent": -1.2, "magnetic_order": "none", "vCPU_hours": 0.95, "longest_run": "Our DFT code, r²SCAN0 relaxation (6 atoms, 5×5×5 k-mesh, 5 steps): 84 s on 16 vCPUs (Intel Xeon)"}, {"method": "r²SCANh", "program": "our DFT code", "values": {"formation energy": -0.806}, "volume_above_measured_percent": 0.0, "magnetic_order": "none", "vCPU_hours": 1.0, "longest_run": "Our DFT code, r²SCANh relaxation (6 atoms, 5×5×5 k-mesh, 4 steps): 79 s on 16 vCPUs (AMD EPYC)"}], "the RPA": [{"method": "RPA", "program": "VASP 6.6.1", "structure_from": "r²SCAN", "uncertainty_of_the_calculation": {"formation energy": 0.04}, "notes": ["The RPA's orbitals, r²SCAN's and not PBEsol's, were chosen here partly because they matched measured energies and volumes slightly better, in tests that may have included this crystal."], "values": {"formation energy": -0.62}}]}, "without_a_value": [{"methods": ["r²SCAN-L in VASP"], "why": "Our set-up doesn't run it."}, {"methods": ["OFR2 in VASP"], "why": "Our set-up doesn't run it."}, {"methods": ["AFQMC on cohesion, on r²SCAN in our DFT code"], "why": "Our set-up doesn't run it: AFQMC isn't set up for La, for want of an atomic dataset with which its Hartree–Fock and RPA parts are known to be sound."}, {"methods": ["diffusion Monte Carlo on cohesion, on r²SCAN in our DFT code"], "why": "Our set-up doesn't run it: As it's set up here, diffusion Monte Carlo takes only an insulator without moments, and this crystal isn't one."}]}